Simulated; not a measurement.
{"material": "K on GaAs(110)", "family": "semiconductors under one contact", "design": {"semiconductor": "GaAs", "face": "(110)", "contact": "K"}, "name": "K on GaAs(110)", "semiconductor": "GaAs", "semiconductor_face": "(110)", "contact": "K", "contact_structure": "bcc", "contact_space_group": "Im-3m", "spin": "none, so any magnetic order is left out", "terminating_element": null, "segregated_element": null, "method": "Periodic cells of alternating semiconductor and contact, each with two interfaces and its own orientation of the contact, which takes the strain. The learned potential PET-MAD chose each cell's endings and arrangement. Our DFT code then relaxed all but the semiconductor's middle in r²SCAN (PAW, 480 eV). A barrier joins r²SCAN's Fermi level to the bulk's HSE06 band edges through the electrostatic potential in that middle, with spin–orbit coupling in the valence edge. It and the interface energy are means of the cell's two interfaces. The interface energy is against the bulk semiconductor and the strained contact, whose strain energy is the learned potential's, at the chemical potentials given, and against the pure element for any added atoms. A relaxation has settled once its forces are under 0.12 eV/Å and the next step promises under 0.03 eV, or once they are under 0.35 eV/Å and two steps have gained under 0.03 eV.", "check_against_measurements": {"summary": "The calculated electron barriers were compared with 84 published values, for cleanly laid metals and a few silicides on 16 semiconductors, and their difference between two semiconductors under one contact was 0.42 eV off (root mean square), or 0.38 eV without two partly finished cases. Diamond, SiC, GaN and ZnO were then set aside, as their barriers had been 0.6 to 1.2 eV off in separate checks of changing the contact, and on the other eleven it was 0.30 eV off, against 0.58 eV for predicting none, with barriers that were 0.16 eV too low on average, and nearly 0.4 eV on ZnS, ZnTe and CdTe. The difference between two contacts on one III–V crystal was worse than predicting none, and so was that between two nitrides or other such compounds on Si or Ge. On Ge, counting a later comparison, six of the seven contacts that were calculated under 0.35 eV measure 0.49 to 0.60. The ordered alloys, InAs, GaSb, AlSb, AlP, BP, BAs, BeTe, CdSe, the polar faces of CdS, compound contacts on any of these but Si and Ge, hole barriers, interface energies and the effect of changing the face are unchecked.", "properties": {"electron barrier": {"bar": "missed, with an error in a change of 0.42 eV, against a bar of 0.40 and 1.50 for predicting no change, once two partly finished cases are counted", "least_change_taken_as_resolved": "0.45 eV"}}, "failed": {"a barrier's change between two contacts on one III–V crystal": "an error in a change of 0.22 eV, against a bar of 0.40 and 0.17 for predicting no change", "a barrier's change between two nitrides or other such compounds on Si or Ge": "an error in a change of 0.36 eV, against a bar of 0.40 and 0.26 for predicting no change"}}, "notes": ["arsenic's chemical potential is against its layers as r²SCAN relaxed them, which lie much further apart than in grey arsenic", "every interface is clean and at 0 K; the search lets the outer 3 to 4 Å of each crystal mix, which for a reactive metal can take up most or all of the contact, as that may be only 11 Å thick", "the search is short and can miss the lowest arrangement, and the barriers have no image lowering or band bending", "VASP supplied the band edges' small steps from the k-mesh to the true extrema, and the spin–orbit shift", "the k-mesh is shifted to leave out the zone's centre, so states at a band's very edge aren't sampled; a negative barrier means that the Fermi level lies in the band, and its size is rough"], "caution": "Some of these results are doubtful; see the notes after them.", "electron_barrier_eV": 0.57, "hole_barrier_eV": 0.66, "hse06_band_gap_eV": 1.23, "interface_energy_J_per_m2": -0.34, "values_are": "means over the cells", "cells_without_a_result": 0, "barrier_standard_error_eV": 0.19, "barrier_standard_error_is": "from these cells' scatter", "chemical_potentials_against_the_elements_eV": {"Ga": -0.45, "As": -0.45, "K": 0.0}, "cells": [{"contact_face": "(110)", "contact_strains_percent": [6.2, 6.2], "area_angstrom2": 45.5, "formula": "As27Ga24K12", "electron_barrier_eV": 0.95, "hole_barrier_eV": 0.27, "interface_energy_J_per_m2": -0.52, "rough_electron_barriers_at_the_semiconductors_upper_and_lower_faces_from_the_field_in_its_middle_eV": [1.34, 0.56], "k_mesh": [6, 4, 1], "largest_force_eV_per_angstrom": 0.047, "relaxation_settled": true, "thickest_mixed_layer_angstrom": 4.7, "contact_atoms": 12, "contact_atoms_over_3.6_angstrom_from_the_semiconductors": 0, "structure_from_the_learned_potential": {"lattice_angstrom": [[0.0, 5.671, 0.0], [-8.019, 0.0, 0.0], [-0.058, 1.051, 37.404]], "species": ["As", "As", "K", "K", "As", "K", "Ga", "As", "Ga", "As", "Ga", "Ga", "Ga", "As", "As", "Ga", "As", "Ga", "As", "Ga", "As", "Ga", "As", "Ga", "As", "Ga", "As", "Ga", "As", "Ga", "As", "Ga", "As", "Ga", "As", "Ga", "As", "Ga", "As", "Ga", "As", "Ga", "As", "As", "As", "Ga", "Ga", "Ga", "Ga", "As", "As", "Ga", "K", "K", "K", "As", "As", "K", "K", "K", "K", "K", "K"], "cartesian_positions_angstrom": [[-1.339, 3.226, -16.839], [-3.367, 3.261, -15.305], [-0.797, 1.698, -13.697], [-4.782, 1.044, -13.064], [-7.428, 4.656, -12.458], [-2.414, 4.066, -12.028], [-5.617, 3.932, -11.112], [-2.122, 1.361, -10.299], [-7.984, 5.799, -10.223], [-5.994, 1.656, -10.011], [-4.167, 5.67, -9.828], [-1.971, 2.735, -8.143], [-6.05, 2.907, -7.926], [-0.018, 4.319, -8.132], [-3.982, 4.202, -7.922], [-4.01, 0.0, -6.015], [-6.015, 1.418, -6.015], [0.0, 0.0, -6.015], [-2.005, 1.418, -6.015], [-2.005, 2.835, -4.01], [-4.01, 4.253, -4.01], [-6.015, 2.835, -4.01], [0.0, 4.253, -4.01], [0.0, 0.0, -2.005], [-2.005, 1.418, -2.005], [-4.01, 0.0, -2.005], [-6.015, 1.418, -2.005], [-6.015, 2.835, 0.0], [0.0, 4.253, 0.0], [-2.005, 2.835, 0.0], [-4.01, 4.253, 0.0], [-4.01, 0.0, 2.005], [-6.015, 1.418, 2.005], [0.0, 0.0, 2.005], [-2.005, 1.418, 2.005], [-2.005, 2.835, 4.01], [-4.01, 4.253, 4.01], [-6.015, 2.835, 4.01], [0.0, 4.253, 4.01], [0.0, 0.0, 6.015], [-2.005, 1.418, 6.015], [-4.01, 0.0, 6.015], [-6.015, 1.418, 6.015], [-3.992, 4.257, 8.001], [-0.014, 4.268, 8.014], [-6.019, 2.904, 7.955], [-1.996, 2.731, 8.143], [-4.252, 5.675, 9.989], [-7.802, 5.65, 10.037], [-6.025, 1.79, 10.101], [-2.004, 1.286, 10.251], [-5.986, 4.337, 11.424], [-2.129, 4.13, 11.834], [-4.162, 1.463, 12.888], [-7.805, 1.516, 12.917], [-6.039, 4.302, 13.96], [-3.7, 4.253, 14.922], [-5.167, 1.419, 15.928], [-0.781, 4.339, 16.112], [-3.99, 4.276, 18.501], [0.012, 1.552, 19.361], [-3.149, 1.459, 20.749], [1.485, 4.917, 21.982]]}, "structure_relaxed_in_r2scan": {"lattice_angstrom": [[0.0, 5.671, 0.0], [-8.019, 0.0, 0.0], [-0.075, 1.031, 37.472]], "species": ["As", "As", "K", "K", "As", "K", "Ga", "As", "Ga", "As", "Ga", "Ga", "Ga", "As", "As", "Ga", "As", "Ga", "As", "Ga", "As", "Ga", "As", "Ga", "As", "Ga", "As", "Ga", "As", "Ga", "As", "Ga", "As", "Ga", "As", "Ga", "As", "Ga", "As", "Ga", "As", "Ga", "As", "As", "As", "Ga", "Ga", "Ga", "Ga", "As", "As", "Ga", "K", "K", "K", "As", "As", "K", "K", "K", "K", "K", "K"], "cartesian_positions_angstrom": [[-1.377, 3.235, -16.773], [-3.401, 3.254, -15.254], [-0.786, 1.691, -13.699], [-4.795, 1.046, -13.078], [-7.421, 4.639, -12.446], [-2.411, 4.064, -12.075], [-5.603, 3.935, -11.098], [-2.118, 1.356, -10.305], [-7.972, 5.793, -10.218], [-5.982, 1.65, -10.023], [-4.148, 5.668, -9.828], [-1.969, 2.72, -8.14], [-6.047, 2.902, -7.928], [-0.02, 4.317, -8.129], [-3.971, 4.198, -7.921], [-4.01, 0.0, -6.015], [-6.015, 1.418, -6.015], [0.0, 0.0, -6.015], [-2.005, 1.418, -6.015], [-2.005, 2.835, -4.01], [-4.01, 4.253, -4.01], [-6.015, 2.835, -4.01], [0.0, 4.253, -4.01], [0.0, 0.0, -2.005], [-2.005, 1.418, -2.005], [-4.01, 0.0, -2.005], [-6.015, 1.418, -2.005], [-6.015, 2.835, 0.0], [0.0, 4.253, 0.0], [-2.005, 2.835, 0.0], [-4.01, 4.253, 0.0], [-4.01, 0.0, 2.005], [-6.015, 1.418, 2.005], [0.0, 0.0, 2.005], [-2.005, 1.418, 2.005], [-2.005, 2.835, 4.01], [-4.01, 4.253, 4.01], [-6.015, 2.835, 4.01], [0.0, 4.253, 4.01], [0.0, 0.0, 6.015], [-2.005, 1.418, 6.015], [-4.01, 0.0, 6.015], [-6.015, 1.418, 6.015], [-3.98, 4.253, 7.986], [-0.017, 4.264, 7.999], [-6.014, 2.906, 7.957], [-1.992, 2.718, 8.149], [-4.257, 5.688, 9.971], [-7.774, 5.659, 10.024], [-6.013, 1.822, 10.135], [-1.995, 1.274, 10.25], [-5.97, 4.295, 11.397], [-2.123, 4.113, 11.84], [-4.142, 1.45, 12.882], [-7.799, 1.498, 12.914], [-6.026, 4.286, 13.959], [-3.684, 4.255, 14.942], [-5.137, 1.421, 15.922], [-0.742, 4.343, 16.043], [-3.994, 4.256, 18.487], [-0.037, 1.568, 19.359], [-3.187, 1.437, 20.805], [1.448, 4.957, 22.006]]}}, {"contact_face": "(100)", "contact_strains_percent": [6.2, 0.1], "area_angstrom2": 90.9, "formula": "As58Ga54K18", "electron_barrier_eV": 0.41, "hole_barrier_eV": 0.82, "interface_energy_J_per_m2": -0.3, "rough_electron_barriers_at_the_semiconductors_upper_and_lower_faces_from_the_field_in_its_middle_eV": [0.23, 0.59], "k_mesh": [4, 2, 1], "largest_force_eV_per_angstrom": 0.051, "relaxation_settled": true, "thickest_mixed_layer_angstrom": 4.5, "contact_atoms": 18, "contact_atoms_over_3.6_angstrom_from_the_semiconductors": 0, "structure_from_the_learned_potential": {"lattice_angstrom": [[-8.019, 0.0, 0.0], [-4.01, -11.341, 0.0], [-0.699, 1.686, 39.09]], "species": ["As", "As", "K", "As", "Ga", "K", "K", "K", "Ga", "As", "As", "K", "K", "As", "As", "As", "As", "Ga", "Ga", "Ga", "Ga", "Ga", "Ga", "Ga", "Ga", "As", "As", "As", "As", "Ga", "As", "Ga", "As", "Ga", "As", "Ga", "As", "Ga", "As", "Ga", "As", "Ga", "As", "Ga", "As", "Ga", "As", "Ga", "As", "Ga", "As", "Ga", "As", "Ga", "As", "Ga", "As", "Ga", "As", "Ga", "As", "Ga", "As", "Ga", "As", "Ga", "As", "Ga", "As", "Ga", "As", "Ga", "As", "Ga", "As", "Ga", "As", "Ga", "As", "Ga", "As", "Ga", "As", "Ga", "As", "As", "As", "As", "As", "Ga", "Ga", "Ga", "Ga", "Ga", "As", "Ga", "Ga", "Ga", "As", "As", "As", "Ga", "As", "As", "As", "Ga", "Ga", "As", "Ga", "Ga", "Ga", "Ga", "As", "As", "As", "Ga", "K", "K", "As", "K", "K", "As", "K", "K", "K", "K", "K", "K", "K", "K"], "cartesian_positions_angstrom": [[-6.776, -3.026, -15.718], [-4.542, -1.997, -14.688], [-1.643, 0.055, -15.011], [-4.646, -8.286, -14.157], [-6.703, -1.808, -13.631], [-5.392, -5.028, -13.216], [-9.779, -9.824, -13.315], [-9.343, -4.024, -13.488], [-6.218, -8.344, -12.399], [-8.075, -6.852, -12.377], [-8.419, -1.114, -12.274], [-3.83, -1.897, -11.464], [-3.042, -7.33, -11.405], [-5.924, -9.81, -10.215], [-6.078, -4.118, -10.164], [-2.046, -4.237, -10.171], [-9.996, -9.906, -10.117], [-8.017, -5.722, -10.151], [-7.937, -0.05, -10.109], [-7.957, -10.858, -9.44], [-4.109, -5.203, -9.399], [-1.942, -2.902, -8.072], [-6.07, -2.842, -8.05], [-9.982, -8.543, -8.033], [-6.058, -8.506, -8.044], [-8.028, -7.065, -8.068], [-8.039, -1.4, -8.054], [-3.969, -1.456, -8.004], [-4.019, -7.149, -7.99], [-8.019, -5.671, -6.015], [-10.024, -9.924, -6.015], [-4.01, -5.671, -6.015], [-6.015, -9.924, -6.015], [-4.01, 0.0, -6.015], [-6.015, -4.253, -6.015], [0.0, 0.0, -6.015], [-2.005, -4.253, -6.015], [-6.015, -2.835, -4.01], [-8.019, -7.088, -4.01], [-2.005, -2.835, -4.01], [-4.01, -7.088, -4.01], [-6.015, -8.506, -4.01], [-4.01, -1.418, -4.01], [-10.024, -8.506, -4.01], [-8.019, -1.418, -4.01], [-4.01, 0.0, -2.005], [-6.015, -4.253, -2.005], [0.0, 0.0, -2.005], [-2.005, -4.253, -2.005], [-4.01, -5.671, -2.005], [-6.015, -9.924, -2.005], [-8.019, -5.671, -2.005], [-10.024, -9.924, -2.005], [-6.015, -8.506, 0.0], [-4.01, -1.418, 0.0], [-10.024, -8.506, 0.0], [-8.019, -1.418, 0.0], [-2.005, -2.835, 0.0], [-4.01, -7.088, 0.0], [-6.015, -2.835, 0.0], [-8.019, -7.088, 0.0], [-4.01, -5.671, 2.005], [-6.015, -9.924, 2.005], [-8.019, -5.671, 2.005], [-10.024, -9.924, 2.005], [0.0, 0.0, 2.005], [-2.005, -4.253, 2.005], [-4.01, 0.0, 2.005], [-6.015, -4.253, 2.005], [-2.005, -2.835, 4.01], [-4.01, -7.088, 4.01], [-6.015, -2.835, 4.01], [-8.019, -7.088, 4.01], [-10.024, -8.506, 4.01], [-8.019, -1.418, 4.01], [-6.015, -8.506, 4.01], [-4.01, -1.418, 4.01], [0.0, 0.0, 6.015], [-2.005, -4.253, 6.015], [-4.01, 0.0, 6.015], [-6.015, -4.253, 6.015], [-8.019, -5.671, 6.015], [-10.024, -9.924, 6.015], [-4.01, -5.671, 6.015], [-6.015, -9.924, 6.015], [-8.002, -1.454, 7.99], [-8.037, -7.092, 8.022], [-4.008, -1.434, 8.033], [-4.016, -7.05, 8.064], [-6.012, -8.46, 7.962], [-6.006, -2.863, 8.027], [-1.997, -2.856, 8.027], [-10.05, -8.505, 8.042], [-8.024, -0.027, 9.949], [-5.998, -9.941, 9.88], [-4.03, 0.025, 10.005], [-7.998, -5.724, 10.051], [-4.01, -5.644, 10.106], [-10.045, -9.91, 10.075], [-1.991, -4.267, 10.057], [-6.039, -4.222, 10.095], [-5.672, -8.759, 11.943], [-8.17, -1.275, 12.044], [-4.057, -1.365, 12.054], [-7.869, -7.318, 12.074], [-2.04, -2.815, 12.035], [-6.108, -2.723, 12.078], [-3.938, -7.016, 12.171], [-10.055, -8.584, 12.18], [-7.881, -5.252, 13.366], [-4.799, -10.604, 13.476], [-4.267, 0.104, 13.999], [-5.97, -4.081, 14.18], [-1.855, -4.15, 14.115], [-10.345, -9.952, 14.307], [-3.952, -5.536, 14.268], [-6.169, -7.893, 14.861], [-7.811, -1.735, 15.319], [-6.406, -11.099, 15.5], [-9.419, -7.184, 15.542], [-3.616, -2.866, 16.438], [-4.138, -6.255, 16.664], [-4.118, -9.488, 17.252], [-6.809, -4.907, 17.78], [-2.846, -5.956, 19.556], [-8.777, -1.548, 20.288], [-8.259, -10.424, 18.115], [-2.543, -9.744, 22.011], [-7.834, -5.156, 23.398], [-4.801, -2.358, 21.693]]}, "structure_relaxed_in_r2scan": {"lattice_angstrom": [[-8.019, 0.0, 0.0], [-4.01, -11.341, 0.0], [-0.331, 1.72, 39.155]], "species": ["As", "As", "K", "As", "Ga", "K", "K", "K", "Ga", "As", "As", "K", "K", "As", "As", "As", "As", "Ga", "Ga", "Ga", "Ga", "Ga", "Ga", "Ga", "Ga", "As", "As", "As", "As", "Ga", "As", "Ga", "As", "Ga", "As", "Ga", "As", "Ga", "As", "Ga", "As", "Ga", "As", "Ga", "As", "Ga", "As", "Ga", "As", "Ga", "As", "Ga", "As", "Ga", "As", "Ga", "As", "Ga", "As", "Ga", "As", "Ga", "As", "Ga", "As", "Ga", "As", "Ga", "As", "Ga", "As", "Ga", "As", "Ga", "As", "Ga", "As", "Ga", "As", "Ga", "As", "Ga", "As", "Ga", "As", "As", "As", "As", "As", "Ga", "Ga", "Ga", "Ga", "Ga", "As", "Ga", "Ga", "Ga", "As", "As", "As", "Ga", "As", "As", "As", "Ga", "Ga", "As", "Ga", "Ga", "Ga", "Ga", "As", "As", "As", "Ga", "K", "K", "As", "K", "K", "As", "K", "K", "K", "K", "K", "K", "K", "K"], "cartesian_positions_angstrom": [[-7.663, -3.236, -15.935], [-4.379, -1.416, -14.523], [-1.623, 0.02, -14.962], [-4.746, -8.12, -14.215], [-6.666, -1.905, -14.129], [-5.667, -4.836, -13.236], [-9.876, -9.962, -13.332], [-9.62, -3.929, -13.483], [-6.256, -8.28, -12.436], [-8.122, -6.822, -12.279], [-8.202, -1.315, -12.359], [-3.7, -1.783, -11.476], [-3.115, -7.308, -11.436], [-5.843, -9.83, -10.258], [-6.049, -4.116, -10.121], [-2.004, -4.216, -10.12], [-9.981, -9.877, -10.097], [-8.0, -5.707, -10.096], [-7.834, -0.145, -10.264], [-7.906, -10.791, -9.441], [-4.067, -5.173, -9.344], [-1.925, -2.866, -8.062], [-6.061, -2.814, -8.044], [-9.969, -8.542, -8.033], [-6.031, -8.537, -8.08], [-8.002, -7.08, -8.038], [-8.023, -1.365, -8.078], [-3.961, -1.43, -8.008], [-4.0, -7.163, -7.979], [-8.019, -5.671, -6.015], [-10.024, -9.924, -6.015], [-4.01, -5.671, -6.015], [-6.015, -9.924, -6.015], [-4.01, 0.0, -6.015], [-6.015, -4.253, -6.015], [0.0, 0.0, -6.015], [-2.005, -4.253, -6.015], [-6.015, -2.835, -4.01], [-8.019, -7.088, -4.01], [-2.005, -2.835, -4.01], [-4.01, -7.088, -4.01], [-6.015, -8.506, -4.01], [-4.01, -1.418, -4.01], [-10.024, -8.506, -4.01], [-8.019, -1.418, -4.01], [-4.01, 0.0, -2.005], [-6.015, -4.253, -2.005], [0.0, 0.0, -2.005], [-2.005, -4.253, -2.005], [-4.01, -5.671, -2.005], [-6.015, -9.924, -2.005], [-8.019, -5.671, -2.005], [-10.024, -9.924, -2.005], [-6.015, -8.506, 0.0], [-4.01, -1.418, 0.0], [-10.024, -8.506, 0.0], [-8.019, -1.418, 0.0], [-2.005, -2.835, 0.0], [-4.01, -7.088, 0.0], [-6.015, -2.835, 0.0], [-8.019, -7.088, 0.0], [-4.01, -5.671, 2.005], [-6.015, -9.924, 2.005], [-8.019, -5.671, 2.005], [-10.024, -9.924, 2.005], [0.0, 0.0, 2.005], [-2.005, -4.253, 2.005], [-4.01, 0.0, 2.005], [-6.015, -4.253, 2.005], [-2.005, -2.835, 4.01], [-4.01, -7.088, 4.01], [-6.015, -2.835, 4.01], [-8.019, -7.088, 4.01], [-10.024, -8.506, 4.01], [-8.019, -1.418, 4.01], [-6.015, -8.506, 4.01], [-4.01, -1.418, 4.01], [0.0, 0.0, 6.015], [-2.005, -4.253, 6.015], [-4.01, 0.0, 6.015], [-6.015, -4.253, 6.015], [-8.019, -5.671, 6.015], [-10.024, -9.924, 6.015], [-4.01, -5.671, 6.015], [-6.015, -9.924, 6.015], [-8.004, -1.452, 7.985], [-8.036, -7.086, 8.022], [-4.012, -1.433, 8.025], [-4.016, -7.052, 8.057], [-6.013, -8.462, 7.964], [-6.009, -2.865, 8.026], [-1.999, -2.854, 8.023], [-10.047, -8.504, 8.039], [-8.028, -0.02, 9.944], [-6.009, -9.941, 9.878], [-4.04, 0.027, 9.997], [-8.002, -5.72, 10.06], [-4.013, -5.646, 10.102], [-10.055, -9.903, 10.07], [-1.996, -4.262, 10.046], [-6.039, -4.222, 10.088], [-5.692, -8.772, 11.964], [-8.161, -1.274, 12.033], [-4.054, -1.355, 12.038], [-7.877, -7.321, 12.074], [-2.038, -2.803, 12.022], [-6.109, -2.72, 12.074], [-3.96, -7.011, 12.157], [-10.07, -8.577, 12.181], [-7.893, -5.234, 13.339], [-4.788, -10.605, 13.482], [-4.252, 0.174, 13.95], [-5.96, -4.081, 14.164], [-1.868, -4.136, 14.094], [-10.367, -9.946, 14.284], [-3.942, -5.529, 14.247], [-6.152, -7.847, 14.886], [-7.809, -1.751, 15.342], [-6.393, -11.057, 15.451], [-9.402, -7.178, 15.582], [-3.62, -2.832, 16.418], [-4.113, -6.209, 16.626], [-4.069, -9.47, 17.235], [-6.791, -4.854, 17.835], [-3.032, -6.018, 19.607], [-8.778, -1.661, 20.243], [-8.185, -10.454, 18.121], [-2.404, -10.049, 22.036], [-7.893, -5.028, 23.537], [-4.774, -2.097, 22.439]]}}, {"contact_face": "(100)", "contact_strains_percent": [6.2, 0.1], "area_angstrom2": 91.0, "formula": "As56Ga52K19", "electron_barrier_eV": 0.34, "hole_barrier_eV": 0.88, "interface_energy_J_per_m2": -0.19, "rough_electron_barriers_at_the_semiconductors_upper_and_lower_faces_from_the_field_in_its_middle_eV": [0.05, 0.64], "k_mesh": [6, 2, 1], "largest_force_eV_per_angstrom": 0.07, "relaxation_settled": true, "thickest_mixed_layer_angstrom": 4.3, "contact_atoms": 19, "contact_atoms_over_3.6_angstrom_from_the_semiconductors": 1, "structure_from_the_learned_potential": {"lattice_angstrom": [[0.0, 5.671, 0.0], [-16.039, 0.0, 0.0], [-2.006, -2.105, 36.926]], "species": ["As", "K", "As", "K", "K", "K", "K", "K", "As", "As", "K", "Ga", "Ga", "As", "As", "As", "As", "Ga", "Ga", "Ga", "Ga", "Ga", "Ga", "Ga", "Ga", "As", "As", "As", "As", "Ga", "As", "Ga", "As", "Ga", "As", "Ga", "As", "Ga", "As", "Ga", "As", "Ga", "As", "Ga", "As", "Ga", "As", "Ga", "As", "Ga", "As", "Ga", "As", "Ga", "As", "Ga", "As", "Ga", "As", "Ga", "As", "Ga", "As", "Ga", "As", "Ga", "As", "Ga", "As", "Ga", "As", "Ga", "As", "Ga", "As", "Ga", "As", "Ga", "As", "Ga", "As", "Ga", "As", "Ga", "As", "As", "As", "As", "As", "Ga", "Ga", "Ga", "Ga", "Ga", "Ga", "Ga", "Ga", "As", "As", "As", "As", "Ga", "Ga", "As", "As", "As", "Ga", "As", "Ga", "K", "K", "Ga", "As", "K", "As", "Ga", "K", "K", "As", "As", "K", "K", "K", "K", "K", "K", "K"], "cartesian_positions_angstrom": [[-3.821, 3.864, -15.441], [-0.596, 4.57, -15.523], [-6.332, 4.025, -15.985], [-9.622, 3.783, -15.233], [-5.476, 1.195, -14.13], [-13.511, 1.023, -13.398], [-1.673, 1.964, -13.178], [-9.106, 0.645, -13.0], [-15.855, 4.605, -12.357], [-11.677, 4.421, -12.164], [-5.703, 3.988, -12.019], [-13.867, 3.58, -11.52], [-9.309, 3.485, -11.599], [-6.122, 1.249, -10.301], [-2.098, 1.557, -10.15], [-14.045, 1.576, -10.058], [-9.899, 1.576, -9.988], [-0.09, 5.748, -10.146], [-11.943, 5.874, -10.097], [-8.223, 5.421, -10.018], [-4.028, 0.294, -9.554], [-6.079, 2.694, -8.129], [-1.934, 2.821, -8.044], [-13.999, 2.907, -7.992], [-10.046, 2.878, -7.946], [0.023, 4.32, -8.082], [-12.009, 4.361, -8.076], [-4.032, 4.137, -8.008], [-8.008, 4.198, -7.954], [-12.029, 0.0, -6.015], [-14.034, 1.418, -6.015], [-8.019, 0.0, -6.015], [-10.024, 1.418, -6.015], [-4.01, 0.0, -6.015], [-6.015, 1.418, -6.015], [0.0, 0.0, -6.015], [-2.005, 1.418, -6.015], [-10.024, 2.835, -4.01], [-12.029, 4.253, -4.01], [-6.015, 2.835, -4.01], [-8.019, 4.253, -4.01], [-2.005, 2.835, -4.01], [-4.01, 4.253, -4.01], [-14.034, 2.835, -4.01], [0.0, 4.253, -4.01], [-8.019, 0.0, -2.005], [-10.024, 1.418, -2.005], [-4.01, 0.0, -2.005], [-6.015, 1.418, -2.005], [0.0, 0.0, -2.005], [-2.005, 1.418, -2.005], [-12.029, 0.0, -2.005], [-14.034, 1.418, -2.005], [-6.015, 2.835, 0.0], [-8.019, 4.253, 0.0], [-2.005, 2.835, 0.0], [-4.01, 4.253, 0.0], [-14.034, 2.835, 0.0], [0.0, 4.253, 0.0], [-10.024, 2.835, 0.0], [-12.029, 4.253, 0.0], [-4.01, 0.0, 2.005], [-6.015, 1.418, 2.005], [0.0, 0.0, 2.005], [-2.005, 1.418, 2.005], [-12.029, 0.0, 2.005], [-14.034, 1.418, 2.005], [-8.019, 0.0, 2.005], [-10.024, 1.418, 2.005], [-2.005, 2.835, 4.01], [-4.01, 4.253, 4.01], [-14.034, 2.835, 4.01], [0.0, 4.253, 4.01], [-10.024, 2.835, 4.01], [-12.029, 4.253, 4.01], [-6.015, 2.835, 4.01], [-8.019, 4.253, 4.01], [0.0, 0.0, 6.015], [-2.005, 1.418, 6.015], [-12.029, 0.0, 6.015], [-14.034, 1.418, 6.015], [-8.019, 0.0, 6.015], [-10.024, 1.418, 6.015], [-4.01, 0.0, 6.015], [-6.015, 1.418, 6.015], [-12.01, 4.24, 8.005], [-4.018, 4.244, 8.04], [-0.024, 4.266, 8.028], [-8.031, 4.238, 8.072], [-14.047, 2.875, 7.942], [-6.014, 2.815, 8.012], [-2.018, 2.838, 8.0], [-10.02, 2.796, 8.061], [-11.984, 5.657, 9.975], [-8.088, 5.634, 10.083], [-0.068, 5.719, 9.998], [-3.916, 5.587, 10.081], [-14.037, 1.368, 9.902], [-5.99, 1.306, 10.043], [-2.021, 1.464, 10.053], [-10.05, 1.449, 10.2], [-5.928, 3.254, 11.421], [-14.029, 3.265, 11.288], [-12.165, 4.467, 12.107], [-8.055, 4.129, 12.181], [-0.023, 4.326, 12.052], [-10.267, 2.93, 12.252], [-3.968, 4.305, 12.24], [-1.953, 2.744, 12.139], [-7.688, 1.18, 13.302], [-4.692, 1.334, 13.953], [-15.958, 5.562, 14.263], [-1.567, 1.642, 14.338], [-14.087, 2.559, 14.292], [-10.042, 2.597, 14.874], [-8.085, 4.009, 14.901], [-11.501, 5.477, 14.957], [-2.954, 4.408, 15.407], [-6.308, 4.524, 16.35], [-14.605, 5.22, 16.196], [-0.327, 2.291, 17.22], [-12.554, 2.433, 17.392], [-4.543, 1.577, 18.106], [-7.97, 7.324, 17.547], [-6.215, 4.531, 19.818], [-14.817, 5.166, 19.522], [-9.806, 4.79, 19.141]]}, "structure_relaxed_in_r2scan": {"lattice_angstrom": [[0.0, 5.671, 0.0], [-16.039, 0.0, 0.0], [-1.843, -2.34, 37.045]], "species": ["As", "K", "As", "K", "K", "K", "K", "K", "As", "As", "K", "Ga", "Ga", "As", "As", "As", "As", "Ga", "Ga", "Ga", "Ga", "Ga", "Ga", "Ga", "Ga", "As", "As", "As", "As", "Ga", "As", "Ga", "As", "Ga", "As", "Ga", "As", "Ga", "As", "Ga", "As", "Ga", "As", "Ga", "As", "Ga", "As", "Ga", "As", "Ga", "As", "Ga", "As", "Ga", "As", "Ga", "As", "Ga", "As", "Ga", "As", "Ga", "As", "Ga", "As", "Ga", "As", "Ga", "As", "Ga", "As", "Ga", "As", "Ga", "As", "Ga", "As", "Ga", "As", "Ga", "As", "Ga", "As", "Ga", "As", "As", "As", "As", "As", "Ga", "Ga", "Ga", "Ga", "Ga", "Ga", "Ga", "Ga", "As", "As", "As", "As", "Ga", "Ga", "As", "As", "As", "Ga", "As", "Ga", "K", "K", "Ga", "As", "K", "As", "Ga", "K", "K", "As", "As", "K", "K", "K", "K", "K", "K", "K"], "cartesian_positions_angstrom": [[-3.865, 4.017, -15.169], [-0.636, 4.607, -15.549], [-6.196, 4.015, -16.228], [-9.5, 3.727, -15.32], [-5.632, 1.239, -14.109], [-13.505, 0.977, -13.404], [-1.78, 1.936, -13.193], [-9.349, 0.618, -13.067], [-15.867, 4.586, -12.322], [-11.673, 4.349, -12.115], [-5.641, 4.006, -11.956], [-13.88, 3.58, -11.472], [-9.209, 3.44, -11.713], [-6.135, 1.274, -10.25], [-2.07, 1.558, -10.118], [-14.042, 1.555, -10.043], [-9.897, 1.581, -10.009], [-0.081, 5.748, -10.136], [-11.931, 5.855, -10.103], [-8.224, 5.407, -10.082], [-4.032, 0.346, -9.508], [-6.093, 2.704, -8.123], [-1.936, 2.84, -8.039], [-13.993, 2.906, -7.992], [-10.035, 2.868, -7.975], [0.028, 4.318, -8.07], [-12.004, 4.353, -8.065], [-4.038, 4.143, -8.0], [-8.014, 4.221, -7.962], [-12.029, 0.0, -6.015], [-14.034, 1.418, -6.015], [-8.019, 0.0, -6.015], [-10.024, 1.418, -6.015], [-4.01, 0.0, -6.015], [-6.015, 1.418, -6.015], [0.0, 0.0, -6.015], [-2.005, 1.418, -6.015], [-10.024, 2.835, -4.01], [-12.029, 4.253, -4.01], [-6.015, 2.835, -4.01], [-8.019, 4.253, -4.01], [-2.005, 2.835, -4.01], [-4.01, 4.253, -4.01], [-14.034, 2.835, -4.01], [0.0, 4.253, -4.01], [-8.019, 0.0, -2.005], [-10.024, 1.418, -2.005], [-4.01, 0.0, -2.005], [-6.015, 1.418, -2.005], [0.0, 0.0, -2.005], [-2.005, 1.418, -2.005], [-12.029, 0.0, -2.005], [-14.034, 1.418, -2.005], [-6.015, 2.835, 0.0], [-8.019, 4.253, 0.0], [-2.005, 2.835, 0.0], [-4.01, 4.253, 0.0], [-14.034, 2.835, 0.0], [0.0, 4.253, 0.0], [-10.024, 2.835, 0.0], [-12.029, 4.253, 0.0], [-4.01, 0.0, 2.005], [-6.015, 1.418, 2.005], [0.0, 0.0, 2.005], [-2.005, 1.418, 2.005], [-12.029, 0.0, 2.005], [-14.034, 1.418, 2.005], [-8.019, 0.0, 2.005], [-10.024, 1.418, 2.005], [-2.005, 2.835, 4.01], [-4.01, 4.253, 4.01], [-14.034, 2.835, 4.01], [0.0, 4.253, 4.01], [-10.024, 2.835, 4.01], [-12.029, 4.253, 4.01], [-6.015, 2.835, 4.01], [-8.019, 4.253, 4.01], [0.0, 0.0, 6.015], [-2.005, 1.418, 6.015], [-12.029, 0.0, 6.015], [-14.034, 1.418, 6.015], [-8.019, 0.0, 6.015], [-10.024, 1.418, 6.015], [-4.01, 0.0, 6.015], [-6.015, 1.418, 6.015], [-12.01, 4.254, 8.002], [-4.011, 4.252, 8.039], [-0.018, 4.276, 8.027], [-8.022, 4.248, 8.054], [-14.042, 2.883, 7.947], [-6.01, 2.806, 8.046], [-2.018, 2.842, 8.005], [-10.013, 2.81, 8.061], [-11.977, 5.696, 9.974], [-8.04, 5.64, 10.087], [-0.06, 5.743, 10.004], [-3.941, 5.578, 10.117], [-14.031, 1.395, 9.905], [-5.975, 1.324, 10.064], [-2.03, 1.469, 10.038], [-10.026, 1.467, 10.162], [-5.942, 3.481, 11.195], [-14.018, 3.341, 11.256], [-12.136, 4.502, 12.086], [-8.083, 4.194, 12.16], [-0.021, 4.353, 12.038], [-10.245, 2.966, 12.2], [-3.934, 4.336, 12.263], [-1.962, 2.79, 12.108], [-7.578, 1.263, 13.267], [-4.631, 1.481, 13.97], [-15.99, 5.59, 14.256], [-1.518, 1.72, 14.279], [-14.049, 2.592, 14.288], [-10.103, 2.551, 14.721], [-8.212, 4.146, 14.868], [-11.521, 5.42, 15.046], [-2.967, 4.495, 15.573], [-6.368, 4.443, 16.355], [-14.651, 5.239, 16.18], [-0.429, 2.289, 17.21], [-12.57, 2.446, 17.513], [-4.862, 1.575, 18.382], [-8.157, 7.242, 17.216], [-6.002, 4.468, 20.027], [-14.95, 5.19, 19.508], [-9.473, 4.484, 19.442]]}}], "notes_on_the_results": {"notes": ["in cells 1, 2 and 3 the two interfaces together are rich in the semiconductor's anions, as the search could choose among a face's endings and add atoms; a real contact with fewer to draw on could have another barrier", "in cells 1 and 2 none of the contact's atoms is clear of the semiconductor's, so the Fermi level is the reacted layer's, which needn't be a metal", "the chemical potentials given are in the middle of the range that the two crystals allow; the search could add or remove atoms at those, as if from a reservoir, and the interface energy includes what that gained; had the two crystals been their only source, with pure elements left over, the same cells would give about −0.2 J/m², or less if those elements reacted in turn", "at electron barriers under 0.23 eV the Fermi level is inside r²SCAN's own conduction band, whose electrons may hold the barrier up", "at hole barriers under 0.05 eV the Fermi level is inside r²SCAN's own valence band, whose holes may hold the barrier up", "in all of its cells the two crystals have mixed, so the interface isn't abrupt: the barrier there is that of the mixed layer found, and not of the contact's own crystal and face, and the interface energy includes the heat of that reaction, as far as this thin cell and short search let it go", "the calculated gap is 0.2 to 0.4 eV narrower than the measured one"]}, "run_times": ["structure search with the learned potential PET-MAD, 3 runs (63 to 130 atoms): 350 to 464 s each on 16 vCPUs (AMD EPYC, Intel Xeon).", "r²SCAN relaxation in our DFT code, 3 runs (63 to 130 atoms): 40 to 876 s each on 16 vCPUs (AMD EPYC, Intel Xeon).", "r²SCAN single point in our DFT code (63 atoms): 213 s on 16 vCPUs (AMD EPYC).", "r²SCAN single point in our DFT code, 2 runs (127 to 130 atoms): 207 to 213 s each on 16 vCPUs (AMD EPYC, Intel Xeon)."]}